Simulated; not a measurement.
{"formula": "Al3O3N", "space_group": "Pnma", "property": "band gap under pressure", "method": {"name": "r²SCAN, from cells of slightly less and more volume with the shape and atoms relaxed, at 0 K", "program": "dft", "known_error": "In our tests of r²SCAN on nine mostly stiff crystals without moments, the gap's dE/d ln V was on average 1.0 eV from the measured one and its dE/dP 7 meV per GPa, though a soft crystal's error per GPa can be many times that."}, "notes": ["The remaining notes are on the crystal's structure and ground state.", "The gap in r²SCAN is typically 20 to 30% too narrow, by our tests."], "structure": {"cell": {"a": 5.66, "b": 5.613, "c": 7.995}, "sites": [["Al", "4a", 0, 0, 0], ["Al", "4c", 0.007, 0.25, 0.3822], ["Al", "4c", 0.2499, 0.25, 0.7429], ["O", "4c", 0.2405, 0.25, 0.9876], ["O", "8d", 0.0017, 0.0134, 0.7539], ["N", "4c", 0.2729, 0.25, 0.5083]], "relaxed_in": "r²SCAN", "starting_structure": "a calculated one from the Alexandria database"}, "values": {"gap_slope_with_pressure_meV_per_GPa": 40.9, "gap_slope_with_log_volume_eV": -9.6, "least_direct_gap_slope_with_log_volume_eV": -9.6, "hydrostatic_bulk_modulus_GPa": 235}, "ground_state": {"method": "r²SCAN", "program": "dft", "energy_above_hull_meV_per_atom": 54, "band_gap_eV": 5.05, "magnetic_order": "none"}, "notes_on_the_results": {"notes": ["With 2% less and more volume (steps of 0.02 in ln V), and the shape and atoms relaxed, the pressure changes by +4.88 and −4.51 GPa, which is a bulk modulus of 235 GPa. Each 1% of volume changes a by 0.32%, b by 0.34% and c by 0.34%.", "The r²SCAN gap changes by +193 meV when squeezed and by −191 meV when stretched, so dE/d ln V is −9.60 eV and dE/dP is 40.9 meV per GPa.", "The gap stays direct, so the least direct gap has nearly the same slope."]}, "run_times": {"this_property": ["r²SCAN relaxation in a fixed cell, 6 runs (28 atoms, 150 k-points): from 9 s (2 steps) to 13 s (4 steps) on 16 vCPUs (AMD EPYC), summing to 68 s.", "r²SCAN single point with band energies, 3 runs (28 atoms, 36 k-points, bands at 47 k-points): 6 to 8 s each on 16 vCPUs (AMD EPYC), summing to 21 s.", "Together these used 24 vCPU-minutes."]}}